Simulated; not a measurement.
{"formula": "Pb3SnTe4", "space_group": "Pm-3m", "property": "refractive index and optical absorption", "method": {"name": "r²SCAN+rVV10 by independent particles, moved to HSE06's gap, without excitons, local fields, phonons or spin–orbit coupling", "program": "dft", "known_error": "In our test on PbTe, whose gap spin–orbit coupling nearly closes, this method falsely made it a solar cell of 28% efficiency."}, "notes": ["The remaining notes are on the crystal's structure and ground state.", "Without spin–orbit coupling, the gap in r²SCAN+rVV10 of a compound of Pb, Bi or Po can be far wider than the real one, as it is in PbTe and Bi₂Te₃.", "With spin–orbit coupling a gap in r²SCAN+rVV10 is usually too narrow, so it needn't be nearer the real one than the gap without."], "caution": "Some of these results are doubtful; see the notes after them.", "structure": {"cell": {"a": 6.454}, "sites": [["Pb", "3c", 0, 0.5, 0.5], ["Sn", "1a", 0, 0, 0], ["Te", "1b", 0.5, 0.5, 0.5], ["Te", "3d", 0.5, 0, 0]], "relaxed_in": "r²SCAN+rVV10", "starting_structure": "an ordered model of a disordered alloy, made by putting other elements into a structure from the Materials Project or the Crystallography Open Database and relaxing it with the learned potential PET-OMat"}, "values": {"refractive_index_at_long_wavelengths": 5.15, "electronic_permittivity": 26.5, "refractive_index_at_589_nm": 7.59, "abbe_number": null, "onset_of_direct_absorption_at_1_per_μm_eV": 0.72, "onset_above_band_gap_eV": 0.36, "onset_of_direct_absorption_at_10_per_μm_eV": 1.39, "direct_absorption_at_589_nm_per_μm": 89, "efficiency_of_an_ideal_solar_cell_0.5_μm_thick_by_direct_absorption_percent": 6.8}, "measured": ["Measured on Sn0.25Pb0.75Te (alloy, Fm-3m): electronic permittivity 38 (film, 300 K, infrared reflectivity)."], "ground_state": {"method": "r²SCAN+rVV10", "program": "dft", "energy_above_hull_meV_per_atom": 5, "magnetic_order": "none"}, "notes_on_the_results": {"notes": ["Spin–orbit coupling takes much of HSE06's gap, so this spectrum, which lacks it, may be far from the real one.", "Every transition is moved up by 0.16 eV, which makes the least direct gap 0.36 eV, as in HSE06. That is also its band gap.", "The transition across r²SCAN+rVV10's least direct gap, at R, is allowed: its Kane energy 2|p|²/m is 3.76 eV, as a mean over polarisations. That is summed over the 3 transitions within about 0.03 eV of the lowest.", "Direct absorption that is under 1 per μm, but can still matter in a thick piece, begins at the least direct gap of 0.36 eV.", "Up to 7 eV, the mean ε₂, smoothed, has a peak of 66 at 2.2 eV.", "Light of 589 nm lies above the direct gap, so the index there is the real part of a complex one, which we haven't tested and which can change fast with the wavelength. The index doesn't rise from 656 nm to 486, where it is 7.09 and 4.09, so it has no Abbe number.", "Sunlight (AM1.5G) offers 67.4 mA/cm² above the band gap of 0.36 eV, of which a film 500 nm thick on a mirror, with no reflection at its front, absorbs 60.3. With only the radiative loss of a perfect absorber with that gap, a film's efficiency would be 6.8%.", "Spin–orbit coupling, which is left out, leaves little or no band gap, and may move the onsets too. A solar cell's efficiency could be far from this one.", "The onsets share the error of HSE06's gap. In our tests on 27 semiconductors to which it gave under 1 eV, HSE06 missed the measured gap by 0.2 eV on average."]}, "run_times": {"this_property": ["HSE06 single point with band energies, 4 runs (8 atoms, 54 k-points): from 15 s to 27 s (both of those: bands at 2 k-points) on 16 vCPUs (AMD EPYC), summing to 85 s.", "r²SCAN+rVV10 single point with independent-particle optics, 2 runs (8 atoms, 128 k-points): 12 s (1 k-point for the optics, 12 empty bands) and 1.8 min (47 empty bands) on 4 vCPUs (AMD EPYC).", "Together these used 31 vCPU-minutes."]}}